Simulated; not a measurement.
{"formula": "RbPuSe4", "space_group": "P4/nbm", "property": "electric field gradients and quadrupole couplings", "method": {"name": "r²SCAN+rVV10", "program": "dft", "known_error": "In our tests on 74 crystals, none a known magnet or with a U, 83 quadrupole couplings lay typically 10% from the measured ones, but small ones can be far off, and in four salts with nearly degenerate d orbitals Fe's Mössbauer splittings were mostly 1.6 to 3 times too large."}, "notes": ["The gradients are for atoms at rest. Vzz is the tensor's principal value of largest size. A coupling is the size of eQVzz/h, for the isotope's tabulated quadrupole moment Q (Stone, IAEA, INDC(NDS)-0833, 2021).", "Spin–orbit coupling is left out, which can move the gradients at and beside Pu. In our tests it moved some heavy elements' by next to nothing, and Bi's in Bi₂Se₃ by over half.", "The gradients are those of the magnetic state, whose order, uneven filling of the orbitals or slight distortion can give a site a gradient or an asymmetry that the structure's symmetry forbids. Where it makes a site's atoms differ, the largest is given. An NQR line leaves out the hyperfine field of that order, which would split it.", "The remaining notes are on the crystal's structure and ground state.", "A partly filled 5f shell has several states in r²SCAN, and a calculation can end in one that is up to 0.1 eV per atom above the lowest, with another gap and another ranking of the magnetic orders.", "r²SCAN puts the filled 5f levels of plutonium too high and the empty ones too low, so the real gap may be much wider than r²SCAN's.", "The ground state's band edges weren't searched for again with spin–orbit coupling, so its gap with that may be too wide. The ground state's two gaps alone don't show whether spin–orbit coupling has inverted the bands.", "With spin–orbit coupling a gap in r²SCAN+rVV10 is usually too narrow, unless the bands are inverted, so it needn't be nearer the real one than the gap without.", "r²SCAN+rVV10 can choose the wrong magnetic order, or give one to a crystal that really has none."], "caution": "The crystal's structure or ground state is in some doubt; see the notes after the results.", "values": {"sites": {"Rb": {"Vzz_1e21_V_per_m2": -3.35, "asymmetry": 0.0, "Vzz_axis": "along c", "isotope": "87Rb", "quadrupole_coupling_size_MHz": 10.8, "highest_NQR_line_MHz": 5.41}, "Pu": {"Vzz_1e21_V_per_m2": null}, "Se": {"Vzz_1e21_V_per_m2": 53.9, "asymmetry": 0.14}}}, "structure": {"origin_choice": 2, "cell": {"a": 6.322, "c": 8.553}, "sites": [["Rb", "2a", 0.25, 0.25, 0], ["Pu", "2b", 0.25, 0.25, 0.5], ["Se", "8m", 0.1158, 0.8842, 0.296]], "relaxed_in": "r²SCAN+rVV10", "starting_structure": "a calculated one from the Alexandria database"}, "ground_state": {"method": "r²SCAN+rVV10", "program": "dft", "energy_above_hull_meV_per_atom": 11, "magnetic_order": "antiferromagnetic"}, "notes_on_the_results": {"notes": ["In 10²¹ V/m², Vzz comes out as +18.5 (asymmetry 0.51) at Pu. That isn't given as a value, since the f shell may be partly filled, and this calculation can't be relied on for which of its orbitals are filled.", "The remaining notes are on the crystal's structure and ground state.", "The ground state's moments on plutonium are the spins alone, without the orbital moments that spin–orbit coupling brings. The real moments on plutonium, and their order, may be quite different, or they may vanish.", "In its magnetic order, a distortion shifts atoms by up to 0.02 Å, which is averaged out in the structure that is given."]}, "run_times": {"this_property": ["r²SCAN+rVV10 single point with electric field gradients (24 atoms, 90 k-points, spin-polarised): 10 min on 16 vCPUs (AMD EPYC)."]}}